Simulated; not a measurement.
{"formula": "CsBrO4", "space_group": "I4_1/amd", "property": "refractive index and optical absorption", "method": {"name": "r²SCAN by independent particles, moved to HSE06's gap, without excitons, local fields, phonons or spin–orbit coupling", "program": "dft", "known_error": "In our tests on 54 crystals with direct gaps over 1.2 eV, it missed the refractive index measured below the gap by 3% on average, while Abbe numbers were about a quarter too high, and absorption near the edge was often only half the measured."}, "notes": ["The remaining notes are on the crystal's structure and ground state.", "The gap in r²SCAN is typically 20 to 30% too narrow, by our tests."], "values": {"refractive_index_at_long_wavelengths": 1.63, "electronic_permittivity": 2.65, "refractive_index_at_589_nm": 1.64, "refractive_index_at_589_nm_by_polarisation": {"across c": 1.65, "along c": 1.64}, "birefringence_at_long_wavelengths": 0.009, "birefringence_at_589_nm": 0.009, "abbe_number": 53, "onset_of_direct_absorption_at_1_per_μm_eV": 6.3, "onset_above_band_gap_eV": 0.7, "onset_of_direct_absorption_at_10_per_μm_eV": 6.99, "direct_absorption_at_589_nm_per_μm": 0, "efficiency_of_an_ideal_solar_cell_0.5_μm_thick_by_direct_absorption_percent": 0.0}, "structure": {"origin_choice": 2, "cell": {"a": 5.74, "c": 14.746}, "sites": [["Cs", "4a", 0, 0.75, 0.125], ["Br", "4b", 0, 0.25, 0.375], ["O", "16h", 0, 0.0172, 0.3126]], "relaxed_in": "r²SCAN", "starting_structure": "a measured one from the Crystallography Open Database"}, "ground_state": {"method": "r²SCAN", "program": "dft", "energy_above_hull_meV_per_atom": 256, "magnetic_order": "none"}, "notes_on_the_results": {"notes": ["Every transition is moved up by 1.38 eV, which makes the least direct gap 5.61 eV, as in HSE06. That is also its band gap.", "The transition across r²SCAN's least direct gap, at Γ, is forbidden or nearly so: its Kane energy 2|p|²/m is under 0.01 eV. The first transition at that point whose mean Kane energy is 1 eV or more lies 1.21 eV higher.", "Direct absorption that is under 1 per μm, but can still matter in a thick piece, begins at the least direct gap of 5.61 eV.", "Some polarisation reaches 1 per μm at 6.29 eV, and at 6.53 eV all of them do, a spread of 0.24 eV. By axis, it is first reached at 6.29 eV across c and 6.53 eV along c.", "Up to 13 eV, the mean ε₂, smoothed by 0.1 eV, has peaks of 3.1 at 7.8 eV, 3.6 at 9.2 eV, 4.4 at 10.9 eV and 3.2 at 12.4 eV.", "The onsets share the error of HSE06's gap. In our tests on crystals other than halides to which it gave 4 to 6 eV, HSE06 missed 14 measured band gaps by 0.4 eV on average, nearly always too narrow, and 28 edges of absorption by as much, either way."]}, "run_times": {"this_property": ["HSE06 single point with band energies (12 atoms, 32 k-points, bands at 3 k-points): 10 s on 16 vCPUs (AMD EPYC).", "r²SCAN single point with independent-particle optics, 2 runs (12 atoms, 75 k-points): 9 s (1 k-point for the optics, 25 empty bands) and 2.2 min (47 empty bands, k·p interpolation between the k-points) on 4 vCPUs (AMD EPYC).", "Together these used 12 vCPU-minutes."]}}